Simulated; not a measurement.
{"formula": "W5Ge3", "space_group": "I4/mcm", "property": "pair of antisites", "of": {"defect": "Ge and W on each other's sites", "charge": 0}, "method": {"name": "r²SCAN supercell, relaxed in a fixed cell", "program": "dft", "known_error": "It wasn't checked against measurement; in our tests larger cells changed it by up to 0.52 eV, and may change it by more where the two atoms aren't neighbours or leave their sites."}, "notes": ["Two nearby atoms of unlike elements, from among Ge and W, were exchanged in a supercell of 48 atoms that repeats every 9.8 Å, and all atoms were relaxed in the fixed cell.", "An element's sites are numbered in the order in which the structure lists them.", "The values leave out spin–orbit coupling."], "caution": "The crystal's structure or ground state is in some doubt; see the notes after the results.", "values": {"energy_to_exchange_two_nearby_atoms_eV": 1.18}, "structure": {"cell": {"a": 9.822, "c": 5.012}, "sites": [["W", "4b", 0, 0.5, 0.25], ["W", "16k", 0.075, 0.2303, 0], ["Ge", "4a", 0, 0, 0.25], ["Ge", "8h", 0.1695, 0.6695, 0]], "relaxed_in": "r²SCAN", "starting_structure": "a calculated one from the Materials Project"}, "ground_state": {"method": "r²SCAN", "program": "dft", "energy_above_hull_meV_per_atom": 225, "magnetic_order": "none"}, "notes_on_the_results": {"notes": ["The cheapest pair is Ge2–W2 (2.60 Å), whose exchange takes 1.18 eV.", "The mean distance to the atoms that were nearest to each site goes from 2.71 to 2.72 Å with W on Ge2's site (9 W and 1 Ge, which end at 2.50 to 2.86 Å) and from 2.71 to 2.79 Å with Ge on W2's site (2 W and 5 Ge, which end at 2.50 to 3.04 Å). Those atoms are each site's nearest before the swap, and needn't be so afterwards.", "A learned potential (PET-OMat) gave DFT its first guesses, and found no other low minimum by pushing the atoms around this pair, leaving aside any in which it goes back. Also relaxed: Ge2–W2 (2.58 Å), 0.11 eV higher; Ge1–W2 (2.69 Å), 0.28 eV higher; Ge2–W1 (2.67 Å), 0.40 eV higher; Ge2–W2 (2.85 Å), 0.55 eV higher; Ge1–W1 (5.51 Å) from a pushed guess, 0.65 eV higher; Ge1–W1 (5.51 Å) from its first guess, 0.98 eV higher; Ge1–W1 (4.91 Å), 1.08 eV higher. Part of that comparison is only on the relaxation's coarser k-points.", "The remaining notes are on the crystal's structure and ground state.", "Learned potentials relaxed some other structures of this formula and put them higher, and DFT didn't calculate them, so one may still be lower."]}, "run_times": {"this_property": ["The learned potential PET-OMat, relaxations of a supercell with an antisite pair (48 atoms, 7 defect positions): 30 s on 16 vCPUs (AMD EPYC).", "r²SCAN relaxation in a fixed cell, 9 runs (48 atoms, 3×3×3 k-mesh): from 49 s (5 steps) to 1.8 min (8 steps) on 16 vCPUs (AMD EPYC), summing to 12 min.", "r²SCAN single point, 19 runs: from 52 s (48 atoms, 3×3×3 k-mesh, spin-polarised) to 3.2 min (48 atoms, 200 k-points) on 16 vCPUs (AMD EPYC), summing to 30 min.", "r²SCAN single point (16 atoms, 81 k-points): 11 s on 4 vCPUs (AMD EPYC).", "Together these used 11 vCPU-hours.", "Its runs, timed or not, include those on the perfect crystal."]}}